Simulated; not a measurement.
{"formula": "Cu2MnSn", "space_group": "Fm-3m", "property": "barrier to an atom's migration", "of": {"atom": "Cu", "mechanism": "interstitial", "path": "the easiest"}, "method": {"name": "a search for hops in the learned potential PET-OMat, which gave no path to be calculated in r²SCAN", "program": "UPET 0.3.1 and ASE 3.30", "known_error": "For self-interstitials in our tests, plain r²SCAN was within 0.06 eV of the measured barrier in four pure metals, and 0.8 eV above it in platinum."}, "notes": ["Within one search, any second potential only recalculates the energies, with no atom moved, and its figures aren't given here.", "The values leave out spin–orbit coupling.", "The remaining notes are on the crystal's structure and ground state.", "r²SCAN can give a metal moments that are too large, or that the real one lacks, and can choose the wrong order."], "values": {"barrier_eV": null}, "structure": {"cell": {"a": 6.2}, "sites": [["Cu", "8c", 0.25, 0.25, 0.25], ["Mn", "4a", 0, 0, 0], ["Sn", "4b", 0.5, 0.5, 0.5]], "relaxed_in": "r²SCAN", "starting_structure": "a measured one from the Crystallography Open Database"}, "ground_state": {"method": "r²SCAN", "program": "dft", "energy_above_hull_meV_per_atom": 71, "magnetic_order": "ferromagnetic"}, "notes_on_the_results": {"notes": ["No barrier is given, since in the learned potential PET-OMat the atoms round the interstitial rearrange too far for it to be followed from site to site, which can be a sign that the crystal itself is unstable. That rests on structures that the potential relaxed and DFT didn't."]}, "run_times": {"this_property": ["The learned potential PET-OMat, relaxations and nudged elastic bands for an interstitial's hops, unfinished (65 atoms): 29 s on 16 vCPUs (Intel Xeon)."]}}